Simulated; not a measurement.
{"formula": "C12H12ClNO3", "space_group": "P-1", "property": "relaxed structure and formation energy", "method": {"name": "r²SCAN+rVV10", "program": "dft", "known_error": "On molecular and organic crystals with hydrogen in our tests, none with a Hubbard U, it put 14 formation energies 0.1 eV per atom below their measured enthalpies, and made volumes 5% too small, on average. Its competing phases and elements may have used any of our builds. Put on one zero, their energies agreed within 0.13 meV per atom in nine of ten, but about one magnetic run in fifty ended in another state."}, "notes": ["The hull is built from a list of measured and predicted phases of these elements, in the same method. Most of those were relaxed by a learned potential and then loosely by DFT, which in a few left the potential's cell as it was.", "The formation energy leaves out zero-point energy, which matters with so much hydrogen, and in our tests those of compounds rich in N–H bonds lay 0.06 to 0.19 eV per atom below their measured enthalpies.", "The cohesive energy is relative to free atoms, and not to free molecules.", "An organic compound can lie far above the hull and still keep, since its bonds change only over high barriers.", "The groups are judged by their atoms' distances, and leave out bonds to metals.", "A label such as C1 counts that element's sites, in the structure's order.", "The formation energy is relative to graphite, H₂ molecules, O₂ molecules, N₂ molecules and Cl₂ molecules.", "Our list of phases has no other structure of this formula, so none was compared.", "In a crystal of molecules, the gap in r²SCAN+rVV10 was typically 35 to 45% narrower than by G₀W₀ in our tests."], "structure": {"cell": {"a": 6.141, "b": 6.883, "c": 14.126, "alpha": 106.61, "beta": 92.55, "gamma": 102.85}, "sites": [["C", "2i", -0.006, 0.2405, 0.1589], ["C", "2i", 0.0907, 0.7628, 0.9403], ["C", "2i", 0.0732, 0.7648, 0.5031], ["C", "2i", 0.1212, 0.2708, 0.6873], ["C", "2i", 0.1336, 0.776, 0.7672], ["C", "2i", 0.1117, 0.7942, 0.3377], ["C", "2i", 0.1603, 0.3029, 0.5219], ["C", "2i", 0.1892, 0.791, 0.6016], ["C", "2i", 0.2073, 0.8111, 0.4313], ["C", "2i", 0.228, 0.2819, 0.7864], ["C", "2i", 0.2544, 0.3217, 0.6159], ["C", "2i", 0.4058, 0.7571, 0.0395], ["H", "2i", 0.1061, 0.2212, 0.831], ["H", "2i", 0.1158, 0.2484, 0.3385], ["H", "2i", 0.219, 0.8362, 0.284], ["H", "2i", 0.2733, 0.3426, 0.4697], ["H", "2i", 0.3136, 0.7972, 0.7789], ["H", "2i", 0.3125, 0.4427, 0.829], ["H", "2i", 0.323, 0.6055, 0.0471], ["H", "2i", 0.3572, 0.1932, 0.7765], ["H", "2i", 0.3821, 0.8824, 0.1026], ["H", "2i", 0.3875, 0.8659, 0.4506], ["H", "2i", 0.4353, 0.3759, 0.6348], ["H", "2i", 0.4166, 0.2307, 0.9679], ["O", "2i", 0.026, 0.25, -0.0065], ["O", "2i", 0.3124, 0.7778, 0.9485], ["O", "2i", 0.3938, 0.8298, 0.6197], ["N", "2i", 0.0515, 0.7686, 0.6751], ["Cl", "2i", 0.2811, 0.2739, 0.1794]], "relaxed_in": "r²SCAN+rVV10", "before_relaxation": {"source": "a measured one from the Crystallography Open Database", "space_group": "P-1", "cell": {"a": 6.181, "b": 7.296, "c": 14.295, "alpha": 104.49, "beta": 92.4, "gamma": 101.85}, "sites": [["C", "2i", 0.0108, 0.2501, 0.1679], ["C", "2i", 0.0692, 0.7538, 0.9309], ["C", "2i", 0.0722, 0.7644, 0.5006], ["C", "2i", 0.1086, 0.264, 0.6871], ["C", "2i", 0.1169, 0.7652, 0.7609], ["C", "2i", 0.1167, 0.8008, 0.3393], ["C", "2i", 0.1546, 0.3007, 0.5256], ["C", "2i", 0.1815, 0.7824, 0.5981], ["C", "2i", 0.2066, 0.8143, 0.4314], ["C", "2i", 0.2088, 0.2767, 0.7871], ["C", "2i", 0.2423, 0.3158, 0.6184], ["C", "2i", 0.384, 0.7598, 0.0318], ["H", "2i", 0.0948, 0.2271, 0.8236], ["H", "2i", 0.1041, 0.2502, 0.342], ["H", "2i", 0.2096, 0.836, 0.2942], ["H", "2i", 0.2482, 0.3345, 0.4804], ["H", "2i", 0.2688, 0.7796, 0.7746], ["H", "2i", 0.2753, 0.4097, 0.8196], ["H", "2i", 0.3184, 0.6385, 0.0447], ["H", "2i", 0.3202, 0.2013, 0.7817], ["H", "2i", 0.3571, 0.8649, 0.0823], ["H", "2i", 0.3592, 0.8574, 0.4473], ["H", "2i", 0.3944, 0.3617, 0.6351], ["H", "2i", 0.4589, 0.2288, 0.9701], ["O", "2i", 0.0472, 0.2561, 0.0047], ["O", "2i", 0.2868, 0.7669, 0.9396], ["O", "2i", 0.3806, 0.8138, 0.6164], ["N", "2i", 0.0415, 0.7613, 0.669], ["Cl", "2i", 0.2927, 0.2777, 0.1889]]}}, "values": {"formation_energy_eV_per_atom": -0.259, "energy_above_hull_meV_per_atom": 240, "cohesive_energy_eV_per_atom": 4.92, "band_gap_eV": 2.73, "gap_is_direct": true, "least_direct_gap_eV": 2.73, "density_g_per_cm3": 1.52, "volume_Å3_per_atom": 9.55, "magnetic_order": "none", "covalent_groups_of_non_metals_per_formula_unit": {"C12H12ClNO3": 1}, "dimensions_of_bonding": 0, "is_polar": false, "nearest_neighbours_Å": {"H–N": 1.01, "C–H": 1.08, "C–O": 1.21, "C–C": 1.35, "C–Cl": 1.73}, "neighbours": {"C1": "2 C at 1.35 and 1.47 Å (125° apart) and 1 Cl at 1.73 Å", "C2": "2 O at 1.21 and 1.34 Å and 1 C at 1.47 Å", "C3 and C4": "3 C at 1.40 to 1.49 Å", "C5": "1 H at 1.08 Å, 1 C at 1.35 Å and 1 N at 1.36 Å (C–C–N 124°)", "C6, C7, C9 and C11": "1 H at 1.08 to 1.09 Å and 2 C at 1.38 to 1.40 Å (C–C–C 120 to 121°)", "C8": "1 O at 1.22 Å, 1 N at 1.39 Å and 1 C at 1.48 Å", "C10": "3 H at 1.09 Å and 1 C at 1.49 Å", "C12": "3 H at 1.09 Å and 1 O at 1.44 Å", "H1, H3, H4, H5, H6, H7, H8, H9, H10, H11 and H12": "1 C at 1.08 to 1.09 Å", "H2": "1 N at 1.01 Å, with 1 Cl to the side at 2.54 Å (N–H···Cl 106°)", "O1 and O3": "1 C at 1.21 to 1.22 Å", "O2": "2 C at 1.34 and 1.44 Å (115° apart)", "N": "1 H at 1.01 Å and 2 C at 1.36 and 1.39 Å (C–N–C 122°)", "Cl": "1 C at 1.73 Å"}, "lowest_mixture_of_other_formulas": [{"formula": "C", "share_of_atoms": 0.397}, {"formula": "H2O", "space_group": "R-3", "share_of_atoms": 0.31, "formation_energy_eV_per_atom": -1.067, "structure_is_from": "the Materials Project"}, {"formula": "NH4Cl", "space_group": "P-43m", "share_of_atoms": 0.207, "formation_energy_eV_per_atom": -0.706, "structure_is_from": "the Materials Project"}, {"formula": "CH4", "space_group": "I-43m", "share_of_atoms": 0.086, "formation_energy_eV_per_atom": -0.258, "structure_is_from": "the Materials Project"}], "energy_above_that_mixture_meV_per_atom": 240}, "measured": ["Measured at 294 K: a = 6.181 Å, b = 7.296 Å, c = 14.295 Å, α = 104.49°, β = 92.40° and γ = 101.85° (Xing and Li, The Journal of organic chemistry, 2015; COD 4031559). The relaxed volume is 8.8% smaller. In the measured cell, the relaxed fractional coordinates put every atom but H within 0.20 Å of its measured place, and every H within 0.31 Å. A measured place of H is often rough, above all where it was found with X-rays, which hardly see H and put it too near the atom that it is bonded to."], "notes_on_the_results": {"notes": ["DFT reaches this structure both by itself and after a learned potential has taken the relaxation's first steps. No distortion of lower symmetry was looked for, except any that an order of spins or orbitals brings, so the crystal may be unstable against one.", "Its volume ends 9% smaller than in the measured structure from which it began. The calculation leaves out thermal and zero-point expansion.", "The strongest bonds, judged by their lengths, form separate C₁₂H₁₂O₃NCl groups, and the shortest contact between those is H–H at 2.12 Å. Between atoms other than H it is O–Cl at 3.17 Å.", "No moments survive from a start with parallel spins.", "The band gap is direct, at the zone-boundary point k = (0, 0.5, −0.5). Here k is in the reciprocal axes of the conventional cell."]}, "run_times": {"relaxation_and_ground_state": ["The learned potential PET-MAD, first guess at the structure, which DFT may not use (58 atoms): 52 s on 4 vCPUs (AMD EPYC).", "r²SCAN+rVV10 single point, 2 runs (58 atoms, 18 k-points, spin-polarised): 15 to 16 s each on 16 vCPUs (AMD EPYC).", "r²SCAN+rVV10 relaxation, 5 runs (58 atoms): from 10 s (16 k-points, 2 steps) to 38 s (18 k-points, 16 steps) on 16 vCPUs (AMD EPYC), summing to 1.8 min.", "r²SCAN+rVV10 single point with band energies, 2 runs (58 atoms, 24 k-points): 11 s (bands at 7 k-points) and 22 s (bands at 80 k-points) on 16 vCPUs (AMD EPYC).", "Together these used 50 vCPU-minutes."]}}